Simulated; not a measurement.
{"formula": "Rb2TbScTe4", "space_group": "P2/m", "property": "point defect", "of": {"defect": "Tb vacancy"}, "method": {"name": "HSE06 supercell at one k-point, with the atoms held where r²SCAN+rVV10 left them after a search in PBEsol, and corrected for its size", "program": "VASP 6.6.1, with our DFT code for the band gap and the permittivities, and pydefect 0.10.1 for the correction", "known_error": "This sort of defect wasn't checked systematically, but donors' levels deeper than 0.1 eV were 0.3 eV from measured ones on average, and anion vacancies' 0.5 eV; it binds localised holes less deeply than our study in r²SCAN, by up to 2 eV in the widest gaps."}, "notes": ["Charges from +1 to −3 were calculated, in a supercell of 48 atoms whose images lie 9.8 Å apart. There, at one mean-value k-point, away from Γ, VASP relaxed 32 defect structures with PBEsol, and then, with r²SCAN+rVV10, the best at each charge that the defect held. A relaxation stops, often at its first step in the second functional, once it is predicted to gain under 4 meV more in the first or 8 meV in the second, and that gain is counted. One that runs out of steps may have up to 50 meV left. The size correction (after Kumagai and Oba) uses a static permittivity of 7.8 to 15.7 by axis.", "At a charge of −1 or above, the vacancy's holes can bond the anions around it in many ways. So further starting structures brought those anions together, or moved one towards the empty site. The most promising new structures, if any, were also relaxed in r²SCAN+rVV10, and count where it finds them clearly lower. A still lower one isn't ruled out.", "The remaining notes are on the crystal's structure and ground state.", "Tb is calculated as trivalent, with its 4f electrons held in the core, so their moment and levels are left out. Its PAW file is pslibrary's, regenerated with an added f projector that was set by agreement with VASP.", "The gap in r²SCAN+rVV10 is typically 20 to 30% too narrow, by our tests."], "caution": "Some of these results are doubtful; see the notes after them.", "values": {"host_band_gap_eV": 1.72, "stable_charges": null, "transition_levels": [{"charges": "+1/-1", "above_valence_band_eV": null, "below_conduction_band_eV": null}, {"charges": "-1/-3", "above_valence_band_eV": 0.87, "below_conduction_band_eV": 0.84}]}, "structure": {"cell": {"a": 7.626, "b": 4.399, "c": 8.792, "beta": 106.77}, "sites": [["Rb", "1a", 0, 0, 0], ["Rb", "1e", 0.5, 0.5, 0], ["Tb", "1f", 0, 0.5, 0.5], ["Sc", "1g", 0.5, 0, 0.5], ["Te", "2m", 0.2438, 0, 0.6996], ["Te", "2n", 0.2789, 0.5, 0.3059]], "relaxed_in": "r²SCAN+rVV10", "starting_structure": "a calculated one from the Alexandria database"}, "ground_state": {"method": "r²SCAN+rVV10", "program": "our DFT code", "energy_above_hull_meV_per_atom": 8, "magnetic_order_without_4f_moments": "none"}, "notes_on_the_results": {"notes": ["VASP then ran HSE06 on five of the defect's structures and on the perfect cell, with the atoms held. Those are the states that were stable in r²SCAN or might become so, and the hybrid hasn't tested any other charge. The valence-band top is the perfect cell's highest level, moved by r²SCAN's step from its k-point to the true top, and the gap of 1.7 eV is HSE06's by our DFT code. Spin–orbit coupling is left out, and may narrow that gap by up to a few tenths of an eV. The 4f electrons of Tb are held in the core, so any band edge, level or trapping that they would bring is left out.", "As the Fermi level rises through the gap, the defect's charge seems to go from +1 to −1, then −3. (+1/−1) isn't settled: at a charge of 0, its hole might trap itself in so polar a crystal, and no distortion that would trap it was calculated. Whatever that state's energy, the charges +1 and −1 cross 0.79 eV above the valence-band top and 0.93 eV below the conduction-band bottom, so the acceptor level is at least that deep. The charge of +1 may not be stable at all, since the state at a charge of 0 may lie lower. (−1/−3) lies 0.87 eV above the valence-band top and 0.84 eV below the conduction-band bottom. It takes more than one electron at once, but there the charge −2 lies 0.04 eV higher, so near that a negative U isn't shown.", "Counting from the valence-band top, the study from r²SCAN+rVV10's energies, in the same gap, has (+1/−2) unsettled at 0.64 eV; (−2/−3) at 1.00 eV. That study's energy at a charge of −2 isn't plain r²SCAN's, whose self-interaction tends to spread a carrier. The trapped hole's energy is taken from its orbital, as calculated in the same structure without that carrier.", "At a charge of −3, its 6 nearest Te (at first 3.08 Å away) move about 0.05 Å outwards. At a charge of −1, its 6 nearest Te (at first 3.08 Å away) move by up to 0.1 Å outwards and 0.6 Å inwards, and two Te have formed a bond of 2.79 Å. At a charge of +1, one Te atom nearby moves 2.5 Å, into the empty site, and then has 4 Te at 2.97 to 3.10 Å.", "With self-interaction taken out, the study in r²SCAN traps a hole 1.00 eV from the valence-band top, at a charge of −2. Methods can differ by half an eV or more on such a carrier, even on one structure.", "No charge more positive than +1 was calculated, though one was stable low in the gap for most such vacancies that we took further, so a level may be missing. At a charge of +1 it has in effect become Te on Tb's site beside a vacancy of Te. No barrier to that change was calculated, so a plain vacancy may persist, with other levels. Only the nearest neighbours are listed, so longer bonds may be left out.", "The study in r²SCAN has these doubts, which the hybrid hasn't tested. With the Fermi level at the conduction-band bottom, Rb on Tb's site and a distant vacancy of Rb together cost 0.5 eV less, so there this vacancy may turn into such a pair."]}, "run_times": {"this_property": ["Our DFT code, r²SCAN single point, 2 runs (8 atoms): 7 s (36 k-points) and 17 s (140 k-points) on 4 vCPUs (Intel Xeon).", "Our DFT code, r²SCAN single point with band energies (8 atoms, 36 k-points, bands at 96 k-points): 14 s on 16 vCPUs (Intel Xeon).", "Our DFT code, r²SCAN single point with band energies, 2 runs (8 atoms): 12 s (36 k-points, bands at 21 k-points) and 13 s (72 k-points, bands at 4 k-points) on 4 vCPUs (Intel Xeon).", "Our DFT code, HSE06 single point with band energies (8 atoms, 48 k-points, bands at 1 k-point): 1.9 min on 16 vCPUs (Intel Xeon).", "Our DFT code, r²SCAN DFPT Γ-point phonons, permittivity and Born charges with their ground state (8 atoms, 80 k-points, 384-point k-mesh for the field's response in a reduced basis, 672-point k-mesh for the sum of the electric susceptibility): 9.0 min on 16 vCPUs (Intel Xeon).", "pydefect, finite-size charge corrections, 43 runs: 2 to 5 s each on 4 vCPUs (AMD EPYC), summing to 1.8 min.", "Its runs, timed or not, include those on the perfect crystal, and the semilocal search for the defect's structures."]}}